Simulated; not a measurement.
{"formula": "PbHfO3", "space_group": "Pbam", "property": "the elastic constants, and the bulk, shear and Young's moduli", "method": {"name": "small strains, starting from the crystal as relaxed in optB86b-vdW", "program": "VASP 6.6.1", "run_in": "optB86b-vdW", "as_run": ["VASP strained the relaxed crystal, in optB86b-vdW."], "in_general": "The cell is strained slightly along each independent direction, its atoms are relaxed, and the elastic constants are read from the stresses, in the ground state's own method and magnetic order. The moduli are Hill's means for a dense polycrystal at 0 K. They say how a perfect crystal gives at first, and nothing of when it yields or breaks. Our DFT code, VASP or ABINIT gives the forces and stresses, and our own scripts fit the constants to them. Outside our DFT code they also relax the atoms, and they correct VASP's stress for its cutoff."}, "notes": ["VASP strained the relaxed crystal, in optB86b-vdW."], "values": {"bulk_modulus_in_GPa": 137, "shear_modulus_in_GPa": 77, "Young's_modulus_in_GPa": 195}, "structure": {"cell": {"a": 5.854, "b": 11.749, "c": 8.196}, "sites": [["Pb", "4g", 0.2162, 0.1286, 0], ["Pb", "4h", 0.2122, 0.1228, 0.5], ["Hf", "8i", 0.2444, 0.3754, 0.2503], ["O", "4e", 0, 0, 0.2944], ["O", "4f", 0, 0.5, 0.2727], ["O", "4g", 0.2084, 0.9053, 0], ["O", "4h", 0.2315, 0.8438, 0.5], ["O", "8i", 0.0252, 0.2404, 0.2187]], "relaxed_in": "optB86b-vdW", "starting_structure": "a measured one from the Crystallography Open Database"}, "notes_on_the_results": {"notes": ["Elastic constants in GPa (atoms relaxed under strains of about 1%, x along a and y in the plane of a and b): C₁₁ = 214, C₁₂ = 95.4, C₁₃ = 62.5, C₂₂ = 269, C₂₃ = 92.3, C₃₃ = 260, C₄₄ = 72.9, C₅₅ = 66.7, C₆₆ = 84.9.", "A polycrystal, by Hill's mean: bulk modulus 137 GPa, shear modulus 77.1 GPa, Young's modulus 195 GPa, Poisson's ratio 0.26."]}, "run_times": {"this_calculation": ["The learned potential PET-OMat, finite-difference Hessian to precondition DFT's relaxation, 7 runs (40 atoms): 13 to 16 s each on 4 vCPUs, summing to 1.7 min.", "VASP, optB86b-vdW relaxation in a fixed cell for the elastic constants, 7 runs (40 atoms, 36 k-points): from 9.2 min (2 steps) to 54 min (8 steps) on 32 vCPUs, summing to 3.1 h.", "Together these used 100 vCPU-hours."]}}